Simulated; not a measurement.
{"formula": "RbCaCeBr6", "space_group": "P-31c", "property": "band gap", "method": {"name": "HSE06, without phonons or spin–orbit coupling", "program": "dft", "known_error": "We have no test on such magnets, and in our tests on 44 magnetic insulators of 3d metals HSE06 missed the measured gap by 0.7 eV on average."}, "notes": ["The remaining notes are on the crystal's structure and ground state.", "r²SCAN+U can choose the wrong magnetic order, or give one to a crystal that really has none."], "caution": "The crystal's structure or ground state is in some doubt; see the notes after the results.", "values": {"band_gap_eV": 4.82, "gap_type": "direct", "valence_top_at": "M", "conduction_bottom_at": "M", "least_direct_gap_eV": 4.82, "sizes_of_the_largest_moments_within_atomic_spheres_μB": {"Ce": 0.99}}, "structure": {"cell": {"a": 7.585, "c": 14.665}, "sites": [["Rb", "2b", 0, 0, 0], ["Ca", "2c", "1/3", "2/3", 0.25], ["Ce", "2d", "2/3", "1/3", 0.25], ["Br", "12i", 0.0026, 0.373, 0.1369]], "relaxed_in": "r²SCAN+U (U = 1 eV on Ce)", "starting_structure": "a calculated one from the Alexandria database"}, "ground_state": {"method": "r²SCAN+U", "program": "dft", "energy_above_hull_meV_per_atom": 16, "band_gap_eV": 2.14, "magnetic_order": "ferromagnetic", "kind_of_order_is_decided_in_this_method": false}, "notes_on_the_results": {"notes": ["Both edges belong to the majority spin.", "The remaining notes are on the crystal's structure and ground state.", "The magnetic order is undecided, since the lowest states are too close to rank with confidence. The spins lie 7.6 Å or more apart and hardly couple, so they would be paramagnetic at all but the lowest temperatures."]}, "run_times": {"this_property": ["HSE06 single point with band energies (18 atoms, 12 k-points, bands at 3 k-points, spin-polarised): 8.6 min on 16 vCPUs (Intel Xeon)."]}}